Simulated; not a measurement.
{"series": "Core levels after adsorption of the methylaluminium chlorides on dried amorphous SiO₂, with strained, exposed Si and 1.4 free OH per nm²", "what_changes": "the number of Cl", "about": "These values are gathered from the members' own records, and the series may have further members that aren't given here. A pair of members is compared in the methods that have both. The methods disagree on it if two put it in opposite orders, each by more than any stated margin, and it's otherwise too close to tell if one is within that margin. Signs are counted likewise. A percentage is null where the mean size is within the margin. Agreement between methods doesn't show that they're right.", "quantities": [{"quantity": "Al 2p3/2 binding energy from the clean face's vacuum level, in eV", "methods_and_checks": ["Plane-wave PAW DFT in VASP 6.6.1, as the difference of total energies with and without a core hole, corrected on a surface for the hole's periodic images. Each functional takes the same structure, which r²SCAN+rVV10 in our DFT code relaxed, mostly from a learned potential's proposal. Each element's binding energies are tied to one measured line, so the functionals' agreement on their size shows little, and it's their changes between members that test them. The runs have a frozen core, and on our test molecules r²SCAN's 2p shifts of Al, Si, P and S were on average 6 to 7% larger than all-electron PySCF's, by up to 0.6 eV, and some metals' were off by as large a share or more. A small shift whose initial- and final-state parts nearly cancel can be off by a larger one. A member with unlike atoms of an element gives the sort that its note names. Unless the quantity names an element, that atom can be of another element from one member to the next, as the one that binds comes first. Outside metals each face has its own zero, its vacuum level, so a change of binding energy between faces includes that of their potentials, and spectra wouldn't show it as it stands. Members can differ in their site and coverage, and their own records have the known errors."], "members": [{"member": "AlMe3", "note": "2p3/2 of Al in AlMe3, bonded to 2 C, and to O of the surface; its own record has a doubt; its sort is unchecked against measurements", "r²SCAN": 80.25, "HSE06": 80.24, "PBEsol": 80.09}, {"member": "AlMe2Cl", "note": "2p3/2 of Al in AlMe2Cl, bonded to 2 C and Cl, and to O of the surface; its sort is unchecked against measurements", "r²SCAN": 79.78, "HSE06": 79.75, "PBEsol": 79.64}, {"member": "AlCl3", "note": "2p3/2 of Al in AlCl3, bonded to 3 Cl, and to O of the surface; its sort is unchecked against measurements", "r²SCAN": 80.85, "HSE06": 80.81, "PBEsol": 80.57}], "agreement": {"margin": 0.1, "all methods": {"on_each_member's_sign": {"agree": 3, "disagree": 0}, "on_each_pair's_order": {"agree": 3, "disagree": 0}}, "HSE06 against r²SCAN": {"on_each_member's_sign": {"agree": 3, "disagree": 0}, "on_each_pair's_order": {"agree": 3, "disagree": 0}, "mean_difference": -0.0267, "mean_absolute_difference_as_percent_of_the_mean_size": 0.0, "mean_absolute_difference_in_changes_between_members_as_percent_of_their_mean_size": 2.8}, "PBEsol against r²SCAN": {"on_each_member's_sign": {"agree": 3, "disagree": 0}, "on_each_pair's_order": {"agree": 3, "disagree": 0}, "mean_difference": -0.193, "mean_absolute_difference_as_percent_of_the_mean_size": 0.2, "mean_absolute_difference_in_changes_between_members_as_percent_of_their_mean_size": 13.1}}}, {"quantity": "shift of the named atom's line from the free molecule's, in eV", "methods_and_checks": ["Plane-wave PAW DFT in VASP 6.6.1, as the difference of total energies with and without a core hole, corrected on a surface for the hole's periodic images. Each functional takes the same structure, which r²SCAN+rVV10 in our DFT code relaxed, mostly from a learned potential's proposal. Each element's binding energies are tied to one measured line, so the functionals' agreement on their size shows little, and it's their changes between members that test them. The runs have a frozen core, and on our test molecules r²SCAN's 2p shifts of Al, Si, P and S were on average 6 to 7% larger than all-electron PySCF's, by up to 0.6 eV, and some metals' were off by as large a share or more. A small shift whose initial- and final-state parts nearly cancel can be off by a larger one. A member with unlike atoms of an element gives the sort that its note names. Unless the quantity names an element, that atom can be of another element from one member to the next, as the one that binds comes first. Outside metals each face has its own zero, its vacuum level, so a change of binding energy between faces includes that of their potentials, and spectra wouldn't show it as it stands. Members can differ in their site and coverage, and their own records have the known errors."], "members": [{"member": "AlMe3", "note": "2p3/2 of Al in AlMe3, bonded to 2 C, and to O of the surface; counted from free AlMe3's Al bonded to 3 C; its own record has a doubt; its sort is unchecked against measurements", "r²SCAN": 0.91, "HSE06": 0.94, "PBEsol": 0.77}, {"member": "AlMe2Cl", "note": "2p3/2 of Al in AlMe2Cl, bonded to 2 C and Cl, and to O of the surface; counted from free AlMe2Cl's Al bonded to 2 C and Cl; its sort is unchecked against measurements", "r²SCAN": -0.68, "HSE06": -0.68, "PBEsol": -0.73}, {"member": "AlCl3", "note": "2p3/2 of Al in AlCl3, bonded to 3 Cl, and to O of the surface; counted from free AlCl3's Al bonded to 3 Cl; its sort is unchecked against measurements", "r²SCAN": -1.79, "HSE06": -1.83, "PBEsol": -1.84}], "agreement": {"margin": 0.1, "all methods": {"on_each_member's_sign": {"agree": 3, "disagree": 0}, "on_each_pair's_order": {"agree": 3, "disagree": 0}}, "HSE06 against r²SCAN": {"on_each_member's_sign": {"agree": 3, "disagree": 0}, "on_each_pair's_order": {"agree": 3, "disagree": 0}, "mean_difference": -0.00333, "mean_absolute_difference_as_percent_of_the_mean_size": 2.1, "mean_absolute_difference_in_changes_between_members_as_percent_of_their_mean_size": 2.6}, "PBEsol against r²SCAN": {"on_each_member's_sign": {"agree": 3, "disagree": 0}, "on_each_pair's_order": {"agree": 3, "disagree": 0}, "mean_difference": -0.08, "mean_absolute_difference_as_percent_of_the_mean_size": 7.1, "mean_absolute_difference_in_changes_between_members_as_percent_of_their_mean_size": 3.3}}}, {"quantity": "C 1s binding energy from the clean face's vacuum level, in eV", "methods_and_checks": ["Plane-wave PAW DFT in VASP 6.6.1, as the difference of total energies with and without a core hole, corrected on a surface for the hole's periodic images. Each functional takes the same structure, which r²SCAN+rVV10 in our DFT code relaxed, mostly from a learned potential's proposal. Each element's binding energies are tied to one measured line, so the functionals' agreement on their size shows little, and it's their changes between members that test them. The runs have a frozen core, and on our test molecules r²SCAN's 2p shifts of Al, Si, P and S were on average 6 to 7% larger than all-electron PySCF's, by up to 0.6 eV, and some metals' were off by as large a share or more. A small shift whose initial- and final-state parts nearly cancel can be off by a larger one. A member with unlike atoms of an element gives the sort that its note names. Unless the quantity names an element, that atom can be of another element from one member to the next, as the one that binds comes first. Outside metals each face has its own zero, its vacuum level, so a change of binding energy between faces includes that of their potentials, and spectra wouldn't show it as it stands. Members can differ in their site and coverage, and their own records have the known errors."], "members": [{"member": "AlMe3", "note": "1s of C in AlMe3, bonded to 3 H, and to Si of the surface; its own record has a doubt; its sort is unchecked against measurements", "r²SCAN": 290.51, "HSE06": 290.55, "PBEsol": 290.54}, {"member": "AlMe2Cl", "note": "1s of C in AlMe2Cl, bonded to 3 H and Al; its sort is unchecked against measurements", "r²SCAN": 289.41, "HSE06": 289.45, "PBEsol": 289.47}], "agreement": {"margin": 0.1, "all methods": {"on_each_member's_sign": {"agree": 2, "disagree": 0}, "on_each_pair's_order": {"agree": 1, "disagree": 0}}, "HSE06 against r²SCAN": {"on_each_member's_sign": {"agree": 2, "disagree": 0}, "on_each_pair's_order": {"agree": 1, "disagree": 0}, "mean_difference": 0.04, "mean_absolute_difference_as_percent_of_the_mean_size": 0.0, "mean_absolute_difference_in_changes_between_members_as_percent_of_their_mean_size": 0.0}, "PBEsol against r²SCAN": {"on_each_member's_sign": {"agree": 2, "disagree": 0}, "on_each_pair's_order": {"agree": 1, "disagree": 0}, "mean_difference": 0.045, "mean_absolute_difference_as_percent_of_the_mean_size": 0.0, "mean_absolute_difference_in_changes_between_members_as_percent_of_their_mean_size": 2.7}}}, {"quantity": "shift from the substrate's own line, of a surface atom that the species has changed, in eV", "methods_and_checks": ["Plane-wave PAW DFT in VASP 6.6.1, as the difference of total energies with and without a core hole, corrected on a surface for the hole's periodic images. Each functional takes the same structure, which r²SCAN+rVV10 in our DFT code relaxed, mostly from a learned potential's proposal. Each element's binding energies are tied to one measured line, so the functionals' agreement on their size shows little, and it's their changes between members that test them. The runs have a frozen core, and on our test molecules r²SCAN's 2p shifts of Al, Si, P and S were on average 6 to 7% larger than all-electron PySCF's, by up to 0.6 eV, and some metals' were off by as large a share or more. A small shift whose initial- and final-state parts nearly cancel can be off by a larger one. A member with unlike atoms of an element gives the sort that its note names. Unless the quantity names an element, that atom can be of another element from one member to the next, as the one that binds comes first. Outside metals each face has its own zero, its vacuum level, so a change of binding energy between faces includes that of their potentials, and spectra wouldn't show it as it stands. Members can differ in their site and coverage, and their own records have the known errors."], "members": [{"member": "AlMe3", "note": "2p3/2 of surface Si bonded to 4 O, and to C of the species; its own record has a doubt; its sort is unchecked against measurements", "r²SCAN": 0.1, "HSE06": 0.13, "PBEsol": 0.12}, {"member": "AlMe2Cl", "note": "2p3/2 of surface Si bonded to 4 O, and to Cl of the species; its sort is unchecked against measurements", "r²SCAN": 1.04, "HSE06": 1.1, "PBEsol": 0.97}, {"member": "AlCl3", "note": "1s of surface O bonded to H and Si, and to Al of the species; its sort is unchecked against measurements", "r²SCAN": 2.27, "HSE06": 2.26, "PBEsol": 2.14}], "agreement": {"margin": 0.1, "all methods": {"on_each_member's_sign": {"agree": 2, "disagree": 0, "too_close_to_tell": 1}, "on_each_pair's_order": {"agree": 3, "disagree": 0}}, "HSE06 against r²SCAN": {"on_each_member's_sign": {"agree": 2, "disagree": 0, "too_close_to_tell": 1}, "on_each_pair's_order": {"agree": 3, "disagree": 0}, "mean_difference": 0.0267, "mean_absolute_difference_as_percent_of_the_mean_size": 2.9, "mean_absolute_difference_in_changes_between_members_as_percent_of_their_mean_size": 3.2}, "PBEsol against r²SCAN": {"on_each_member's_sign": {"agree": 2, "disagree": 0, "too_close_to_tell": 1}, "on_each_pair's_order": {"agree": 3, "disagree": 0}, "mean_difference": -0.06, "mean_absolute_difference_as_percent_of_the_mean_size": 6.5, "mean_absolute_difference_in_changes_between_members_as_percent_of_their_mean_size": 6.9}}}, {"quantity": "Cl 2p3/2 binding energy from the clean face's vacuum level, in eV", "methods_and_checks": ["Plane-wave PAW DFT in VASP 6.6.1, as the difference of total energies with and without a core hole, corrected on a surface for the hole's periodic images. Each functional takes the same structure, which r²SCAN+rVV10 in our DFT code relaxed, mostly from a learned potential's proposal. Each element's binding energies are tied to one measured line, so the functionals' agreement on their size shows little, and it's their changes between members that test them. The runs have a frozen core, and on our test molecules r²SCAN's 2p shifts of Al, Si, P and S were on average 6 to 7% larger than all-electron PySCF's, by up to 0.6 eV, and some metals' were off by as large a share or more. A small shift whose initial- and final-state parts nearly cancel can be off by a larger one. A member with unlike atoms of an element gives the sort that its note names. Unless the quantity names an element, that atom can be of another element from one member to the next, as the one that binds comes first. Outside metals each face has its own zero, its vacuum level, so a change of binding energy between faces includes that of their potentials, and spectra wouldn't show it as it stands. Members can differ in their site and coverage, and their own records have the known errors."], "members": [{"member": "AlMe2Cl", "note": "2p3/2 of Cl in AlMe2Cl, bonded to Al, and to Si of the surface; its sort is unchecked against measurements", "r²SCAN": 206.45, "HSE06": 206.46, "PBEsol": 206.38}, {"member": "AlCl3", "note": "2p3/2 of Cl in AlCl3, bonded to Al; its sort is unchecked against measurements", "r²SCAN": 204.54, "HSE06": 204.52, "PBEsol": 204.52}], "agreement": {"margin": 0.1, "all methods": {"on_each_member's_sign": {"agree": 2, "disagree": 0}, "on_each_pair's_order": {"agree": 1, "disagree": 0}}, "HSE06 against r²SCAN": {"on_each_member's_sign": {"agree": 2, "disagree": 0}, "on_each_pair's_order": {"agree": 1, "disagree": 0}, "mean_difference": -0.005, "mean_absolute_difference_as_percent_of_the_mean_size": 0.0, "mean_absolute_difference_in_changes_between_members_as_percent_of_their_mean_size": 1.6}, "PBEsol against r²SCAN": {"on_each_member's_sign": {"agree": 2, "disagree": 0}, "on_each_pair's_order": {"agree": 1, "disagree": 0}, "mean_difference": -0.045, "mean_absolute_difference_as_percent_of_the_mean_size": 0.0, "mean_absolute_difference_in_changes_between_members_as_percent_of_their_mean_size": 2.6}}}]}